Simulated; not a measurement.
{"formula": "Au2Sn2Bi", "space_group": "P4/mbm", "property": "orbital make-up of the electronic states", "method": {"name": "r²SCAN, with Löwdin's projections of the states", "program": "our DFT code", "known_error": "In our tests on 61 crystals, our DFT code and VASP agreed within 0.05 eV on a centre and 1 point on a share nine times in ten, but another choice of orbitals often changes a share by 10 to 60% of itself, and typically moves a centre by 0.1 eV, or by 0.3 for an early metal's d and 0.7 for a metal's p."}, "notes": ["Our DFT code projects the states on free atoms' orbitals, made orthogonal by Löwdin's method, and our own script averages over energy, so counts and shares are approximate.", "A shell's centre is the mean energy of the middle 80% of its filled states, over all its element's atoms, and its marks are the means around their 10% and 90% points. Its count includes its share of the bonds, so a formally empty shell has one too.", "Energies are from the Fermi level, and states are counted down to −12 eV, or −17 for Sn 5s, Sn 5p, Bi 6s and Bi 6p. A shell may have gaps between its marks, so its centre is a mean and needn't be a level. Weight in a distant band can pull a mark far out, and the centre too.", "Densities of states are of both spins, and are converged to about 5%, except beside narrow peaks and in dips. Those at the Fermi level are averaged over about 0.1 eV, so beside a steep edge they take in its tail.", "The rest of the states lies in shells that aren't named, such as most elements' outer s, or in no orbital, as between the atoms. Most metals' empty p shells aren't projected on, so their neighbours' counts and shares take in part of that weight.", "These states are calculated without spin–orbit coupling, which would split Au 5d, Bi 6p and Sn 5p."], "values": {"filled_shells": {"Au 5d": {"electrons_per_atom": 9.6, "centre_eV": -4.81, "lower_mark_eV": -6.0, "upper_mark_eV": -3.4}, "Sn 5s": {"electrons_per_atom": 1.8, "centre_eV": -6.64, "lower_mark_eV": -9.3, "upper_mark_eV": -1.6}, "Sn 5p": {"electrons_per_atom": 2.4, "centre_eV": -3.6, "lower_mark_eV": -8.0, "upper_mark_eV": -0.5}, "Bi 6s": {"electrons_per_atom": 1.9, "centre_eV": -10.84, "lower_mark_eV": -12.3, "upper_mark_eV": -4.3}, "Bi 6p": {"electrons_per_atom": 3.1, "centre_eV": -3.16, "lower_mark_eV": -7.4, "upper_mark_eV": -0.6}}, "states_at_the_fermi_level_per_eV_per_atom": 0.43, "mean_states_per_eV_per_atom_in_ranges_from_the_fermi_level": {"−1.5 to 0 eV": 0.44, "−0.3 to 0 eV": 0.4, "0 to 0.3 eV": 0.42, "0 to 1.5 eV": 0.44}, "shares_at_the_fermi_level_percent": {"Sn 5p": 45, "Bi 6p": 23, "Sn 5s": 8, "Au 5d": 8, "Bi 6s": 1, "the rest": 14}, "states_at_the_fermi_level_per_eV_per_atom_of_its_element": {"Au 5d": 0.09, "Sn 5s": 0.092, "Sn 5p": 0.48, "Bi 6s": 0.032, "Bi 6p": 0.5}}, "structure": {"cell": {"a": 7.911, "c": 3.811}, "sites": [["Au", "4g", 0.1306, 0.6306, 0], ["Sn", "4h", 0.3341, 0.8341, 0.5], ["Bi", "2a", 0, 0, 0]], "relaxed_in": "r²SCAN", "starting_structure": "a calculated one from the Alexandria database"}, "ground_state": {"method": "r²SCAN", "program": "our DFT code", "energy_above_hull_meV_per_atom": 155, "magnetic_order": "none"}, "notes_on_the_results": {"notes": ["Within 1.5 eV of the Fermi level the density of states, per eV and atom and averaged over about 0.1 eV, is highest (0.56) at −1.30 eV. Within 1.5 eV of the Fermi level it is lowest (0.36) at −0.60 eV."]}, "run_times": {"this_property": ["Our DFT code, r²SCAN single point with density of states (10 atoms, 225 k-points, 1,377-point k-mesh for the density of states): 27 s on 16 vCPUs (Intel Xeon)."]}}